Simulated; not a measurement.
{"property": "adsorption energy", "adsorbate": "CO", "adsorbate_name": "carbon monoxide", "adsorbate_formula": "CO", "surface": "bare Cu₂O(111)", "series": ["Adsorption of light diatomic gases on bare Cu₂O(111), changing the molecule", "Adsorption of CO on bare oxides, changing the oxide"], "definition": "The energy of the slab with one adsorbate, less those of the relaxed clean slab and the free adsorbate, so that a negative one means binding. It has no zero-point, thermal or spin–orbit term.", "method": "Plane-wave PAW DFT, with a dipole correction and Gaussian smearing of 0.01 eV, extrapolated to none. r²SCAN+rVV10 relaxed the slabs at a cutoff of 570 eV with the Γ point. rev-vdW-DF2, RPBE-D3, HSE06-D3 and ωB97M-V are self-consistent single points on those structures, at 510 eV (570 for ωB97M-V). D3 is the dftd3 library's, with zero damping for RPBE and Becke–Johnson damping for HSE06. The free adsorbate is in a box, at Γ. The DFT code's cutoffs are the middle of a smooth edge, and its single points have its search for lower electronic states. The slab's runs have no spin, and that with the adsorbate was tested for a magnetic state.", "slab": "The slab was cut from the bulk crystal, with 4 trilayers, of which the lowest 2 are held. Its back is bare and relaxed. Its cell has 32 O and 64 Cu, and one adsorbate on one side, which is 0.81 per nm².", "search": "The learned potential PET-MAD with D3 proposed poses from 80 starts and 24 further moves. DFT took a few steps in 6 trials, and went on to relax 2. The search was for the whole molecule, and didn't look for its reactions, whose products may lie much lower. Starts were put in contact, so a barrier may lie between the gas and a structure here.", "known_errors": "Against 25 measured energies of small molecules on bare MgO, TiO₂ and ZnO, r²SCAN+rVV10 passed our check. It missed them by 0.12 eV on average (20% of their mean), always binding too strongly, and changes between like cases by 0.08 eV (23%). The other methods' errors in the energies were 9% in rev-vdW-DF2, 17% in RPBE-D3, 24% in HSE06-D3 and 19% in ωB97M-V. In 76 adsorptions of molecules on silicon and, less often, its oxide and nitride, mostly weak ones, the mean differences from our values corrected to CCSD(T) were 8% (0.05 eV) for r²SCAN+rVV10, 10% for rev-vdW-DF2, 12% for ωB97M-V, 15% for RPBE-D3 and 17% for HSE06-D3. In 70 random cases, two searches that were at least as thorough as this one differed by over 0.05 eV in five (by up to 1.2 eV, or about 50%), and in a sixth only one of them found a minimum with the molecule whole. So a lower structure is missed in a few per cent or more. In 25 cases, 1.3 to 2 times the area moved the energy by 0.02 eV on average (1%), and 0.19 at most. In 27 cases on nine crystalline faces, a slab half as thick again moved it by 0.01 eV on average (1%) and 0.08 at most, but on rutile TiO₂(110) the thickness moved it by up to 0.3 eV (12%).", "notes": ["This is the stoichiometric face, whose singly bonded Cu have sunk sideways, 1.6 Å from their sites, and move easily. A face without them may be more stable, and wasn't tried.", "The energies here count from a higher, metastable form."], "doubts": ["Some of these results are doubtful; see the notes after them."], "adsorption_energy_eV": {"r²SCAN+rVV10": -1.59, "rev-vdW-DF2": -1.47, "RPBE-D3": -1.38, "HSE06-D3": -1.41, "ωB97M-V": -1.26}, "agreement": "The 5 functionals agree on the sign. They span 0.33 eV, or 21% of r²SCAN+rVV10's value.", "log10_of_the_desorption_rate_per_s": {"about": "Only an estimate, which takes the binding energy for the barrier. Its prefactor of 1e15 per second is assumed, and could be off by two or three powers of ten. Each 0.1 eV of error in the energy is about another, and r²SCAN+rVV10 mostly binds too strongly, so the true rate is probably higher, and may lie outside the range. A reaction may come first.", "150 °C": {"r²SCAN+rVV10": -4, "range_over_the_functionals": [-4, 0]}, "300 °C": {"r²SCAN+rVV10": 1, "range_over_the_functionals": [1, 4]}}, "in_r²SCAN+rVV10": {"geometry": {"about": "A bond here is a distance within 0.4 Å of the sum of two covalent radii, or 0.3 Å with H.", "binding": "Its C is bonded to 1 Cu of the surface.", "bonds_to_the_surface": {"adsorbate C to surface Cu (which had bonds to 1 O)": {"ang": [1.78], "bond_index_ICOBI": [0.66]}}, "height_of_its_lowest_C_over_the_outermost_O_ang": 1.16, "its_most_changed_bonds_free_and_adsorbed_ang": {"C–O": [[1.126, 1.134]]}, "largest_move_in_the_slab_but_for_H_ang": {"Cu": 1.08}, "shortest_distance_to_its_periodic_images_ang": 11.81}, "parts_of_the_energy_eV": {"straining_the_slab": 0.29, "straining_the_adsorbate": 0.0, "joining_the_two_in_those_shapes": -1.88}, "rVV10's_term_within_the_whole_eV": -0.11, "bader_charges_e": {"net_on_the_adsorbate's_atoms": -0.09, "at_its_closest_bonds_before_and_after": {"adsorbate C": [1.21, 1.05], "surface Cu (which had bonds to 1 O)": [0.32, 0.57]}}, "dipole_of_the_free_adsorbate_debye": 0.18, "shift_of_the_vacuum_level_on_adsorption_eV": -0.16, "vibrations": {"about": "Harmonic and unscaled. The slab is fixed but for atoms bonded to the adsorbate (unless 6.5 or more times as heavy as their partner), so some modes are partly the slab's. The zero-point change is with all of it fixed. The adsorbed list has only modes with over 12% of their kinetic energy on the adsorbate. Modes against the surface are rough, and those under 100 cm⁻¹ aren't listed.", "free_per_cm": [2196], "adsorbed_per_cm": [2144, 495, 363, 357, 190], "change_of_zero_point_energy_on_adsorption_eV": 0.07}, "structure": {"about": "In Å, from the slab's nearest atom, with z along the outward normal.", "cell_ang": [[11.965, 0.0, 0.0], [-5.982, 10.362, 0.0], [0.0, 0.0, 26.0]], "adsorbate": ["C -0.09 -0.31 1.75", "O -0.13 -0.53 2.86"], "nearest_atoms_of_the_slab": ["Cu 0.00 0.00 0.00", "Cu 1.58 -2.19 -0.16", "Cu -1.70 -2.36 -0.12", "O -0.02 -3.04 -0.44", "Cu -1.75 2.44 0.12", "O -0.13 0.50 -1.78", "Cu 1.25 2.65 0.14", "Cu 2.97 0.19 -0.12", "O 3.11 -1.49 0.50", "O -0.30 3.22 0.85", "O -3.28 -1.87 0.61", "Cu -3.39 -0.20 -0.07"]}}, "orbital_levels_from_the_vacuum_eV": {"about": "A thin slab's edges differ from a thick crystal's, and may be those of either face. An empty level within 1.2 eV of the vacuum is left out.", "r²SCAN+rVV10": {"clean_slab_over_the_whole_zone": {"highest_filled": -5.16, "lowest_empty": -4.29}, "free_adsorbate": {"highest_filled": -9.43, "lowest_empty": -1.61}, "with_the_adsorbate_on_the_mesh": {"highest_filled": -5.03, "lowest_empty": -4.12, "shares_of_those_on_the_adsorbate": [0.0, 0.0]}}, "HSE06": {"clean_slab_over_the_whole_zone": {"highest_filled": -5.8, "lowest_empty": -3.76}, "free_adsorbate": {"highest_filled": -10.32}, "with_the_adsorbate_on_the_mesh": {"highest_filled": -5.57, "lowest_empty": -3.52, "shares_of_those_on_the_adsorbate": [0.0, 0.01]}}}, "notes_on_the_results": {"doubts": ["An atom of the slab more than 5 Å from the adsorbate moved by 0.6 Å, so the value may depend on the size of the cell."]}, "runs_below": "They are those on the slab with its adsorbate, and any that ran out of memory. The references' had like inputs, and are left out with their warnings. The first steps were stopped after six on purpose, which the DFT code can call a failure.", "run_times": ["search for poses with the learned potential PET-MAD-S 1.6.0 and D3 (98 atoms): 523 s on 16 vCPUs (AMD EPYC).", "r²SCAN+rVV10 first steps from several poses in the DFT code, 2 runs (98 atoms): 196 to 343 s each on 8 vCPUs (AMD EPYC).", "r²SCAN+rVV10 relaxation, 2 runs (98 atoms): 73 to 138 s each on 8 vCPUs (AMD EPYC).", "r²SCAN+rVV10 forces at displaced structures, for vibrations, in the DFT code (98 atoms): 563 s on 8 vCPUs (AMD EPYC).", "r²SCAN+rVV10 single point (98 atoms): 326 s on 8 vCPUs (AMD EPYC).", "rev-vdW-DF2 and RPBE single points (98 atoms): 80 s on 8 vCPUs (AMD EPYC).", "HSE06 single point (98 atoms): 14 s on one H200.", "ωB97M-V single point (98 atoms): 32 s on one H200."]}